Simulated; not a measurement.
{"formula": "YMgTl", "space_group": "P-62m", "property": "surface energy and work function", "of": {"face": "(1 1 -2 1)", "terminations": ["MgTl, with Y at 0.44 Å beneath it as cut", "2 Tl, with 2 Y at 0.21 Å beneath it as cut"]}, "method": {"name": "r²SCAN on a slab", "program": "dft", "known_error": "In our r²SCAN tests, work functions were 0.2 eV too low on average and up to 0.7 (37 faces of 16 crystals), and five elements' mean surface energies within 21% of measurement; compounds' are untested."}, "notes": ["The surface stress is rough: in our test on one face of a metal, it went from 0.8 to 1.9 N/m with the mesh and the thickness.", "The cut breaks 11.5 Y–Mg (3.39 to 3.64 Å), 9.0 Y–Tl (3.22 to 3.23 Å), 6.4 Mg–Tl (2.91 to 2.95 Å), 5.1 Y–Y (3.88 Å) and 2.6 Mg–Mg (3.17 Å) bonds per nm², for the two new faces together.", "The slab's two sides differ, so its energy and stress are their means, and any pair of numbers is in the order of the terminations.", "The slab is bare and stoichiometric. A learned potential (PET-OMat) chose its cut and starting positions, from which r²SCAN relaxed it, with its middle held. A reconstruction may have been missed, and no other thickness was tried.", "The values leave out spin–orbit coupling."], "structure": {"cell": {"a": 7.539, "c": 4.63}, "sites": [["Y", "3f", 0.429, 0, 0], ["Mg", "3g", 0.7571, 0, 0.5], ["Tl", "1a", 0, 0, 0], ["Tl", "2d", "1/3", "2/3", 0.5]], "relaxed_in": "r²SCAN", "starting_structure": "a measured one from the Crystallography Open Database", "slab": {"atoms": 36, "thickness_A": 11.7, "surface_cell": {"a": 8.85, "b": 8.85, "gamma": 95.1}}}, "values": {"mean_surface_energy_J_per_m2": 1.05, "work_function_eV": [3.77, 3.95], "mean_tensile_surface_stress_averaged_over_directions_N_per_m": 0.7, "outer_atoms_move_out_from_slab_middle_A": [{"Mg": -0.04, "Tl": -0.03}, {"Tl": -0.02}]}, "ground_state": {"method": "r²SCAN", "program": "dft", "energy_above_hull_meV_per_atom": 0, "magnetic_order": "none"}, "notes_on_the_results": {"notes": ["Another cut of this face gives 1.14 J/m², as the mean of its two sides."]}, "run_times": {"this_property": ["The learned potential PET-OMat, first guess at the structure, which DFT may not use (9 atoms): 9 s on 4 vCPUs (AMD EPYC).", "The learned potential PET-OMat, screening and relaxations of candidate slabs, 3 runs (at most 112 atoms): from 21 s (1 face) to 2.9 min (11 faces) on 16 vCPUs (Intel Xeon), summing to 3.9 min.", "r²SCAN relaxation in a fixed cell, 5 runs (cell with vacuum): from 25 s (18 atoms, 40 k-points, 5 steps) to 5.7 min (72 atoms, 15 k-points, 7 steps) on 16 vCPUs (AMD EPYC), summing to 8.4 min.", "r²SCAN single point, 6 runs: from 22 s (27 atoms, 64 k-points, cell with vacuum) to 3.0 min (72 atoms, 28 k-points, cell with vacuum) on 16 vCPUs (AMD EPYC), summing to 7.0 min.", "r²SCAN single point, 3 runs (9 atoms): from 38 s (896 k-points) to 2.4 min (1,127 k-points) on 4 vCPUs (AMD EPYC), summing to 4.3 min.", "Together these used 5.4 vCPU-hours.", "These runs were for 5 cuts of its faces together."]}}